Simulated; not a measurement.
{"material": "amorphous Sc₀.₈Al₀.₂O₁.₂₉N₀.₁₄ on GaN", "family": "amorphous insulators on GaN and silicon carbide", "design": {"channel": "GaN", "host": "Sc", "guest": "Al", "share": 0.2, "nitrogen": 0.1}, "what": "one periodic stack of amorphous Sc₀.₈Al₀.₂O₁.₂₉N₀.₁₄ and GaN(0001), with two interfaces", "formula": "Al10Ga120Sc40H18N128O72", "method": "Quenched from the melt with the learned potential PET-MAD, and partly relaxed in r²SCAN with the channel's inner planes held. The barriers use this stack's line-up, HSE06 edges for the channel, and dielectric-dependent PBE0 edges for the vibrating glass. The channel is two mirrored halves, whose backs are capped with hydrogen and face each other across a gap.", "check_against_measurements": {"summary": "Barriers for holes were compared with 18 photoemission values from three groups, mostly of simple oxides on GaN. A change of insulator within one group's values was 0.63 eV off, against 1.03 eV for predicting no change, but among the metal oxides alone it was hardly better than predicting no change. Barriers for electrons failed the same check (1.6 eV off, no better than no change), and oxynitrides, the interface's own dipole and the other properties are unchecked.", "properties": {"barrier for holes": {"bar": "missed, with an error in a change of 0.63 eV, where 0.5 was allowed and predicting no change gives 1.03", "least_change_taken_as_resolved": "0.65 eV"}}, "failed": {"barrier for electrons": "an error in a change of 1.63 eV, against a bar of 0.50 and 1.60 for predicting no change"}}, "known_limit": "Against 12 measured cases on GaN and SiC, ten of this method's conduction edges were within about 0.8 eV, as often high as low. MgO's was about 3 eV too low, and that of an oxide of Al and Ti 1.5 eV too high. So a change in the barrier for electrons between insulators was no better than predicting none.", "caveats": ["By our own rule, a cell is partly crystallised if its cations' strongest Bragg peak is over half a perfect crystal's. Glassy ones have 0.15 to 0.4 of it, and some lie between.", "The hybrid's gaps of these glasses can miss those of real films by about 2 eV either way. Silica's is 9.9 eV against a measured 8.9 (Afanas'ev and Stesmans, 2000), and MgO's barriers on GaN are 2.3 eV for holes and 0.1 for electrons, against a measured 1.2 and 2.8 (Supardan and colleagues, 2019)."], "quench_ps": 13.8, "partly_crystallised": false, "strongest_bragg_peak_of_the_cations": 0.35, "barriers_ev": {"electrons": 2.131, "holes": -0.095}, "r2scan_gap_at_one_k_point_ev": 1.682, "largest_force_left_ev_angstrom": 0.078, "structure_from_learned_potential": {"lattice_angstrom": [[9.567, 5.524, 0.0], [-9.567, 5.524, 0.0], [0.0, 0.0, 46.649]], "sites_fractional": [["Ga", 0.0002, 0.4963, 0.6031], ["Ga", 0.1668, 0.829, 0.599], ["Ga", 0.0005, 0.9919, 0.6004], ["Ga", 0.1673, 0.3274, 0.601], ["Ga", 0.3339, 0.6626, 0.5999], ["Ga", 0.3361, 0.162, 0.6028], ["Ga", 0.4975, 0.5003, 0.6043], ["Ga", 0.6643, 0.8289, 0.6027], ["Ga", 0.497, 0.9938, 0.6012], ["Ga", 0.6649, 0.3307, 0.5935], ["Ga", 0.8316, 0.6605, 0.6037], ["Ga", 0.8354, 0.162, 0.6015], ["N", 0.1656, 0.6608, 0.5869], ["N", 0.3344, 0.997, 0.5869], ["N", 0.1681, 0.1592, 0.5874], ["N", 0.3326, 0.4953, 0.5875], ["N", 0.5015, 0.8308, 0.5875], ["N", 0.4991, 0.3345, 0.588], ["N", 0.6657, 0.6629, 0.5893], ["N", 0.8323, 0.9943, 0.5882], ["N", 0.6676, 0.1633, 0.588], ["N", 0.8336, 0.4974, 0.5878], ["N", 0.9963, 0.8241, 0.5874], ["N", 0.9997, 0.3297, 0.5881], ["Ga", 0.1666, 0.6656, 0.5455], ["Ga", 0.3335, 0.0001, 0.5455], ["Ga", 0.1669, 0.1656, 0.5458], ["Ga", 0.3334, 0.4993, 0.5458], ["Ga", 0.5005, 0.8328, 0.5457], ["Ga", 0.4975, 0.3339, 0.5453], ["Ga", 0.6664, 0.6659, 0.5468], ["Ga", 0.833, 0.9987, 0.546], ["Ga", 0.6669, 0.1645, 0.545], ["Ga", 0.8358, 0.5023, 0.5453], ["Ga", 0.9992, 0.832, 0.5456], ["Ga", 0.0004, 0.3334, 0.5461], ["N", 0.0, 0.5, 0.5321], ["N", 0.1667, 0.8333, 0.5321], ["N", 0.0, 0.0, 0.5321], ["N", 0.1667, 0.3333, 0.5321], ["N", 0.3333, 0.6667, 0.5321], ["N", 0.3333, 0.1667, 0.5321], ["N", 0.5, 0.5, 0.5321], ["N", 0.6667, 0.8333, 0.5321], ["N", 0.5, 0.0, 0.5321], ["N", 0.6667, 0.3333, 0.5321], ["N", 0.8333, 0.6667, 0.5321], ["N", 0.8333, 0.1667, 0.5321], ["Ga", 0.0, 0.5, 0.4901], ["Ga", 0.1667, 0.8333, 0.4901], ["Ga", 0.0, 0.0, 0.4901], ["Ga", 0.1667, 0.3333, 0.4901], ["Ga", 0.3333, 0.6667, 0.4901], ["Ga", 0.3333, 0.1667, 0.4901], ["Ga", 0.5, 0.5, 0.4901], ["Ga", 0.6667, 0.8333, 0.4901], ["Ga", 0.5, 0.0, 0.4901], ["Ga", 0.6667, 0.3333, 0.4901], ["Ga", 0.8333, 0.6667, 0.4901], ["Ga", 0.8333, 0.1667, 0.4901], ["N", 0.1667, 0.6667, 0.4764], ["N", 0.3333, 1.0, 0.4764], ["N", 0.1667, 0.1667, 0.4764], ["N", 0.3333, 0.5, 0.4764], ["N", 0.5, 0.8333, 0.4764], ["N", 0.5, 0.3333, 0.4764], ["N", 0.6667, 0.6667, 0.4764], ["N", 0.8333, 1.0, 0.4764], ["N", 0.6667, 0.1667, 0.4764], ["N", 0.8333, 0.5, 0.4764], ["N", 0.0, 0.8333, 0.4764], ["N", 1.0, 0.3333, 0.4764], ["Ga", 0.1667, 0.6667, 0.4344], ["Ga", 0.3333, 1.0, 0.4344], ["Ga", 0.1667, 0.1667, 0.4344], ["Ga", 0.3333, 0.5, 0.4344], ["Ga", 0.5, 0.8333, 0.4344], ["Ga", 0.5, 0.3333, 0.4344], ["Ga", 0.6667, 0.6667, 0.4344], ["Ga", 0.8333, 1.0, 0.4344], ["Ga", 0.6667, 0.1667, 0.4344], ["Ga", 0.8333, 0.5, 0.4344], ["Ga", 0.0, 0.8333, 0.4344], ["Ga", 1.0, 0.3333, 0.4344], ["N", 0.0, 0.5, 0.4207], ["N", 0.1667, 0.8333, 0.4207], ["N", 0.0, 0.0, 0.4207], ["N", 0.1667, 0.3333, 0.4207], ["N", 0.3333, 0.6667, 0.4207], ["N", 0.3333, 0.1667, 0.4207], ["N", 0.5, 0.5, 0.4207], ["N", 0.6667, 0.8333, 0.4207], ["N", 0.5, 0.0, 0.4207], ["N", 0.6667, 0.3333, 0.4207], ["N", 0.8333, 0.6667, 0.4207], ["N", 0.8333, 0.1667, 0.4207], ["Ga", 0.0, 0.5, 0.3788], ["Ga", 0.1667, 0.8333, 0.3788], ["Ga", 0.0, 0.0, 0.3788], ["Ga", 0.1667, 0.3333, 0.3788], ["Ga", 0.3333, 0.6667, 0.3788], ["Ga", 0.3333, 0.1667, 0.3788], ["Ga", 0.5, 0.5, 0.3788], ["Ga", 0.6667, 0.8333, 0.3788], ["Ga", 0.5, 0.0, 0.3788], ["Ga", 0.6667, 0.3333, 0.3788], ["Ga", 0.8333, 0.6667, 0.3788], ["Ga", 0.8333, 0.1667, 0.3788], ["N", 0.1667, 0.6667, 0.365], ["N", 0.3333, 1.0, 0.365], ["N", 0.1667, 0.1667, 0.365], ["N", 0.3333, 0.5, 0.365], ["N", 0.5, 0.8333, 0.365], ["N", 0.5, 0.3333, 0.365], ["N", 0.6667, 0.6667, 0.365], ["N", 0.8333, 1.0, 0.365], ["N", 0.6667, 0.1667, 0.365], ["N", 0.8333, 0.5, 0.365], ["N", 0.0, 0.8333, 0.365], ["N", 1.0, 0.3333, 0.365], ["H", 0.3333, 1.0, 0.3432], ["H", 0.1667, 0.1667, 0.3432], ["H", 0.3333, 0.5, 0.3432], ["H", 0.5, 0.8333, 0.3432], ["H", 0.6667, 0.6667, 0.3432], ["H", 0.6667, 0.1667, 0.3432], ["H", 0.8333, 0.5, 0.3432], ["H", 0.0, 0.8333, 0.3432], ["H", 1.0, 0.3333, 0.3432], ["Ga", 0.0017, 0.5028, 0.9995], ["Ga", 0.1693, 0.8345, 0.9999], ["Ga", 0.9999, 0.0019, 0.0009], ["Ga", 0.1671, 0.334, 0.0026], ["Ga", 0.3351, 0.667, 0.0006], ["Ga", 0.3351, 0.1681, 0.9988], ["Ga", 0.4991, 0.5025, 1.0], ["Ga", 0.6702, 0.8367, 0.9991], ["Ga", 0.5013, 0.0033, 0.0003], ["Ga", 0.6654, 0.3344, 0.0017], ["Ga", 0.8336, 0.6673, 0.0003], ["Ga", 0.8322, 0.169, 0.0014], ["N", 0.1692, 0.6684, 0.0137], ["N", 0.3342, 0.0009, 0.0137], ["N", 0.167, 0.1655, 0.0144], ["N", 0.335, 0.5025, 0.0147], ["N", 0.5025, 0.8356, 0.0129], ["N", 0.4995, 0.3369, 0.0138], ["N", 0.6669, 0.6689, 0.0132], ["N", 0.8336, 0.0017, 0.0139], ["N", 0.6657, 0.1681, 0.0147], ["N", 0.8339, 0.5014, 0.0139], ["N", 0.0013, 0.8345, 0.0133], ["N", 0.9992, 0.3354, 0.0138], ["Ga", 0.1671, 0.6669, 0.0556], ["Ga", 0.3335, 0.0003, 0.0555], ["Ga", 0.1672, 0.1661, 0.0559], ["Ga", 0.3342, 0.5007, 0.0562], ["Ga", 0.5006, 0.8338, 0.0554], ["Ga", 0.4995, 0.3337, 0.0556], ["Ga", 0.6666, 0.6669, 0.0554], ["Ga", 0.8333, 0.9999, 0.0558], ["Ga", 0.6663, 0.1666, 0.0562], ["Ga", 0.8337, 0.5003, 0.0557], ["Ga", 0.0005, 0.8335, 0.0556], ["Ga", 0.9998, 0.3339, 0.0559], ["N", 0.0, 0.5, 0.0694], ["N", 0.1667, 0.8333, 0.0694], ["N", 0.0, 0.0, 0.0694], ["N", 0.1667, 0.3333, 0.0694], ["N", 0.3333, 0.6667, 0.0694], ["N", 0.3333, 0.1667, 0.0694], ["N", 0.5, 0.5, 0.0694], ["N", 0.6667, 0.8333, 0.0694], ["N", 0.5, 0.0, 0.0694], ["N", 0.6667, 0.3333, 0.0694], ["N", 0.8333, 0.6667, 0.0694], ["N", 0.8333, 0.1667, 0.0694], ["Ga", 0.0, 0.5, 0.1113], ["Ga", 0.1667, 0.8333, 0.1113], ["Ga", 0.0, 0.0, 0.1113], ["Ga", 0.1667, 0.3333, 0.1113], ["Ga", 0.3333, 0.6667, 0.1113], ["Ga", 0.3333, 0.1667, 0.1113], ["Ga", 0.5, 0.5, 0.1113], ["Ga", 0.6667, 0.8333, 0.1113], ["Ga", 0.5, 0.0, 0.1113], ["Ga", 0.6667, 0.3333, 0.1113], ["Ga", 0.8333, 0.6667, 0.1113], ["Ga", 0.8333, 0.1667, 0.1113], ["N", 0.1667, 0.6667, 0.1251], ["N", 0.3333, 1.0, 0.1251], ["N", 0.1667, 0.1667, 0.1251], ["N", 0.3333, 0.5, 0.1251], ["N", 0.5, 0.8333, 0.1251], ["N", 0.5, 0.3333, 0.1251], ["N", 0.6667, 0.6667, 0.1251], ["N", 0.8333, 1.0, 0.1251], ["N", 0.6667, 0.1667, 0.1251], ["N", 0.8333, 0.5, 0.1251], ["N", 0.0, 0.8333, 0.1251], ["N", 1.0, 0.3333, 0.1251], ["Ga", 0.1667, 0.6667, 0.167], ["Ga", 0.3333, 1.0, 0.167], ["Ga", 0.1667, 0.1667, 0.167], ["Ga", 0.3333, 0.5, 0.167], ["Ga", 0.5, 0.8333, 0.167], ["Ga", 0.5, 0.3333, 0.167], ["Ga", 0.6667, 0.6667, 0.167], ["Ga", 0.8333, 1.0, 0.167], ["Ga", 0.6667, 0.1667, 0.167], ["Ga", 0.8333, 0.5, 0.167], ["Ga", 0.0, 0.8333, 0.167], ["Ga", 1.0, 0.3333, 0.167], ["N", 0.0, 0.5, 0.1807], ["N", 0.1667, 0.8333, 0.1807], ["N", 0.0, 0.0, 0.1807], ["N", 0.1667, 0.3333, 0.1807], ["N", 0.3333, 0.6667, 0.1807], ["N", 0.3333, 0.1667, 0.1807], ["N", 0.5, 0.5, 0.1807], ["N", 0.6667, 0.8333, 0.1807], ["N", 0.5, 0.0, 0.1807], ["N", 0.6667, 0.3333, 0.1807], ["N", 0.8333, 0.6667, 0.1807], ["N", 0.8333, 0.1667, 0.1807], ["Ga", 0.0, 0.5, 0.2227], ["Ga", 0.1667, 0.8333, 0.2227], ["Ga", 0.0, 0.0, 0.2227], ["Ga", 0.1667, 0.3333, 0.2227], ["Ga", 0.3333, 0.6667, 0.2227], ["Ga", 0.3333, 0.1667, 0.2227], ["Ga", 0.5, 0.5, 0.2227], ["Ga", 0.6667, 0.8333, 0.2227], ["Ga", 0.5, 0.0, 0.2227], ["Ga", 0.6667, 0.3333, 0.2227], ["Ga", 0.8333, 0.6667, 0.2227], ["Ga", 0.8333, 0.1667, 0.2227], ["N", 0.1667, 0.6667, 0.2364], ["N", 0.3333, 1.0, 0.2364], ["N", 0.1667, 0.1667, 0.2364], ["N", 0.3333, 0.5, 0.2364], ["N", 0.5, 0.8333, 0.2364], ["N", 0.5, 0.3333, 0.2364], ["N", 0.6667, 0.6667, 0.2364], ["N", 0.8333, 1.0, 0.2364], ["N", 0.6667, 0.1667, 0.2364], ["N", 0.8333, 0.5, 0.2364], ["N", 0.0, 0.8333, 0.2364], ["N", 1.0, 0.3333, 0.2364], ["H", 0.3333, 1.0, 0.2583], ["H", 0.1667, 0.1667, 0.2583], ["H", 0.3333, 0.5, 0.2583], ["H", 0.5, 0.8333, 0.2583], ["H", 0.6667, 0.6667, 0.2583], ["H", 0.6667, 0.1667, 0.2583], ["H", 0.8333, 0.5, 0.2583], ["H", 0.0, 0.8333, 0.2583], ["H", 1.0, 0.3333, 0.2583], ["N", 0.0047, 0.5131, 0.6433], ["Sc", 0.9041, 0.0532, 0.822], ["N", 0.3607, 0.1615, 0.6426], ["Sc", 0.2929, 0.1442, 0.7227], ["O", 0.0337, 0.8598, 0.8564], ["O", 0.9693, 0.6634, 0.7573], ["O", 0.307, 0.5489, 0.698], ["O", 0.5091, 0.0792, 0.7456], ["Sc", 0.1751, 0.1721, 0.9407], ["O", 0.6785, 0.4629, 0.7337], ["O", 0.1582, 0.0035, 0.9148], ["O", 0.8216, 0.6518, 0.6435], ["Sc", 0.8361, 0.4895, 0.9362], ["O", 0.8329, 0.6715, 0.9603], ["Sc", 0.9383, 0.6139, 0.6754], ["Sc", 0.4661, 0.6617, 0.6697], ["O", 0.8438, 0.8466, 0.7466], ["Sc", 0.8807, 0.3279, 0.6667], ["O", 0.569, 0.8383, 0.7582], ["O", 0.669, 0.0084, 0.915], ["O", 0.0425, 0.1841, 0.9085], ["O", 0.4513, 0.3901, 0.8425], ["O", 0.9747, 0.8084, 0.6904], ["O", 0.7403, 0.5759, 0.793], ["O", 0.9927, 0.0058, 0.9601], ["Sc", 0.4789, 0.5642, 0.8668], ["O", 0.4345, 0.3352, 0.7012], ["Sc", 0.006, 0.8331, 0.9381], ["O", 0.0051, 0.5257, 0.9606], ["O", 0.1657, 0.1306, 0.6848], ["O", 0.5747, 0.2643, 0.8042], ["Sc", 0.1139, 0.5178, 0.712], ["O", 0.6637, 0.3247, 0.9616], ["O", 0.1984, 0.5001, 0.918], ["O", 0.5262, 0.0014, 0.8023], ["O", 0.4399, 0.51, 0.7471], ["N", 0.7739, 0.1079, 0.7303], ["Sc", 0.5113, 0.8137, 0.8073], ["Sc", 0.8746, 0.6993, 0.8777], ["O", 0.3195, 0.661, 0.7989], ["Al", 0.2693, 0.269, 0.8343], ["O", 0.5454, 0.7099, 0.9066], ["O", 0.859, 0.8278, 0.9093], ["Al", 0.1804, 0.6704, 0.6515], ["Sc", 0.6437, 0.9032, 0.8742], ["Sc", 0.8426, 0.037, 0.936], ["O", 0.5145, 0.0046, 0.6404], ["Sc", 0.497, 0.3354, 0.9353], ["O", 0.4706, 0.502, 0.6436], ["Sc", 0.0113, 0.1412, 0.6621], ["Sc", 0.6401, 0.4436, 0.8282], ["O", 0.2244, 0.3413, 0.8039], ["Sc", 0.6554, 0.9926, 0.668], ["O", 0.8066, 0.3627, 0.7629], ["Al", 0.1816, 0.3624, 0.8953], ["O", 0.3425, 0.6554, 0.9601], ["O", 0.2128, 0.942, 0.7372], ["Sc", 0.7142, 0.2877, 0.7221], ["Sc", 0.0091, 0.8298, 0.7336], ["O", 0.0233, 0.2985, 0.689], ["O", 0.0674, 0.3753, 0.7501], ["Sc", 0.1724, 0.9721, 0.6644], ["O", 0.8372, 0.976, 0.8632], ["Sc", 0.3754, 0.9108, 0.7211], ["Sc", 0.4209, 0.6714, 0.733], ["Sc", 0.5017, 0.8342, 0.9352], ["O", 0.1352, 0.167, 0.7402], ["Al", 0.1264, 0.9412, 0.8225], ["O", 0.7938, 0.3052, 0.9175], ["O", 0.6356, 0.0688, 0.8592], ["Sc", 0.1655, 0.6544, 0.9325], ["Sc", 0.7106, 0.893, 0.7228], ["O", 0.8055, 0.1554, 0.9619], ["Al", 0.7962, 0.5174, 0.7628], ["O", 0.1962, 0.856, 0.8018], ["O", 0.9935, 0.9659, 0.6406], ["O", 0.9839, 0.9369, 0.8035], ["O", 0.6535, 0.8229, 0.6434], ["Sc", 0.6627, 0.0541, 0.7668], ["Sc", 0.8073, 0.7854, 0.7877], ["O", 0.2569, 0.6988, 0.7411], ["O", 0.1715, 0.8343, 0.9596], ["Sc", 0.2706, 0.3344, 0.7635], ["O", 0.2782, 0.1139, 0.8208], ["O", 0.651, 0.1967, 0.6786], ["Sc", 0.3351, 0.0043, 0.9336], ["O", 0.0432, 0.4974, 0.8013], ["O", 0.3532, 0.0253, 0.6895], ["N", 0.5186, 0.8475, 0.6982], ["O", 0.4917, 0.5132, 0.9589], ["O", 0.3729, 0.2308, 0.7615], ["Sc", 0.9828, 0.196, 0.7262], ["Al", 0.9431, 0.3471, 0.7795], ["Sc", 0.8145, 0.8064, 0.6651], ["O", 0.1664, 0.2945, 0.6394], ["O", 0.9886, 0.6608, 0.9124], ["O", 0.188, 0.3397, 0.9639], ["O", 0.7203, 0.8809, 0.8065], ["Al", 0.4798, 0.1176, 0.662], ["O", 0.6729, 0.5053, 0.9162], ["Al", 0.6657, 0.1733, 0.9431], ["O", 0.5138, 0.0133, 0.9599], ["Sc", 0.6827, 0.1848, 0.8229], ["Sc", 0.6667, 0.2255, 0.8848], ["O", 0.1711, 0.819, 0.6386], ["Sc", 0.0243, 0.019, 0.8802], ["Sc", 0.6726, 0.6732, 0.9335], ["O", 0.3375, 0.8307, 0.9172], ["O", 0.3296, 0.671, 0.6397], ["O", 0.8359, 0.98, 0.6864], ["O", 0.5106, 0.7416, 0.8481], ["Sc", 0.336, 0.3157, 0.6632], ["O", 0.6167, 0.6583, 0.7004], ["N", 0.89, 0.4453, 0.7009], ["Sc", 0.1573, 0.69, 0.7804], ["O", 0.3272, 0.3594, 0.9168], ["O", 0.1475, 0.6877, 0.6878], ["Al", 0.548, 0.4921, 0.7201], ["O", 0.6806, 0.8437, 0.9585], ["Sc", 0.4048, 0.1053, 0.788], ["Al", 0.3168, 0.4867, 0.9443], ["O", 0.0965, 0.147, 0.848], ["N", 0.8438, 0.1818, 0.7997], ["O", 0.699, 0.6131, 0.857], ["N", 0.2542, 0.4349, 0.8607], ["O", 0.5162, 0.1726, 0.9155], ["O", 0.7273, 0.3512, 0.8517], ["N", 0.3425, 0.1699, 0.9589], ["Sc", 0.2035, 0.4931, 0.8226], ["O", 0.8395, 0.1509, 0.6417]]}, "structure_after_r2scan": {"lattice_angstrom": [[9.567, 5.524, 0.0], [-9.567, 5.524, 0.0], [0.0, 0.0, 46.649]], "sites_fractional": [["Ga", 0.9994, 0.4981, 0.6032], ["Ga", 0.1655, 0.8315, 0.599], ["Ga", 1.0, 0.9942, 0.6013], ["Ga", 0.1658, 0.3282, 0.6015], ["Ga", 0.3327, 0.6644, 0.6001], ["Ga", 0.3349, 0.1639, 0.6028], ["Ga", 0.496, 0.502, 0.6044], ["Ga", 0.6633, 0.8309, 0.6031], ["Ga", 0.496, 0.9956, 0.6014], ["Ga", 0.6642, 0.3325, 0.594], ["Ga", 0.8307, 0.6636, 0.6036], ["Ga", 0.8349, 0.1639, 0.602], ["N", 0.1651, 0.6633, 0.5869], ["N", 0.3338, 0.9986, 0.5868], ["N", 0.1669, 0.161, 0.5875], ["N", 0.3308, 0.4969, 0.5876], ["N", 0.5004, 0.8325, 0.5876], ["N", 0.4987, 0.3368, 0.5879], ["N", 0.6643, 0.6649, 0.5892], ["N", 0.8317, 0.9961, 0.5885], ["N", 0.6669, 0.1649, 0.588], ["N", 0.8329, 0.4996, 0.5878], ["N", 0.9955, 0.8268, 0.5874], ["N", 0.999, 0.3312, 0.5882], ["Ga", 0.1666, 0.666, 0.5457], ["Ga", 0.3335, 0.0003, 0.5457], ["Ga", 0.1666, 0.1657, 0.5461], ["Ga", 0.3329, 0.4993, 0.5461], ["Ga", 0.5004, 0.8331, 0.546], ["Ga", 0.4975, 0.3342, 0.5456], ["Ga", 0.6661, 0.6663, 0.547], ["Ga", 0.8331, 0.9989, 0.5464], ["Ga", 0.667, 0.1647, 0.5453], ["Ga", 0.8357, 0.5026, 0.5456], ["Ga", 0.999, 0.8326, 0.5459], ["Ga", 0.0004, 0.3335, 0.5464], ["N", 0.0, 0.5, 0.5321], ["N", 0.1667, 0.8333, 0.5321], ["N", 0.0, 0.0, 0.5321], ["N", 0.1667, 0.3333, 0.5321], ["N", 0.3333, 0.6667, 0.5321], ["N", 0.3333, 0.1667, 0.5321], ["N", 0.5, 0.5, 0.5321], ["N", 0.6667, 0.8333, 0.5321], ["N", 0.5, 0.0, 0.5321], ["N", 0.6667, 0.3333, 0.5321], ["N", 0.8333, 0.6667, 0.5321], ["N", 0.8333, 0.1667, 0.5321], ["Ga", 0.0, 0.5, 0.4901], ["Ga", 0.1667, 0.8333, 0.4901], ["Ga", 0.0, 0.0, 0.4901], ["Ga", 0.1667, 0.3333, 0.4901], ["Ga", 0.3333, 0.6667, 0.4901], ["Ga", 0.3333, 0.1667, 0.4901], ["Ga", 0.5, 0.5, 0.4901], ["Ga", 0.6667, 0.8333, 0.4901], ["Ga", 0.5, 0.0, 0.4901], ["Ga", 0.6667, 0.3333, 0.4901], ["Ga", 0.8333, 0.6667, 0.4901], ["Ga", 0.8333, 0.1667, 0.4901], ["N", 0.1667, 0.6667, 0.4764], ["N", 0.3333, 1.0, 0.4764], ["N", 0.1667, 0.1667, 0.4764], ["N", 0.3333, 0.5, 0.4764], ["N", 0.5, 0.8333, 0.4764], ["N", 0.5, 0.3333, 0.4764], ["N", 0.6667, 0.6667, 0.4764], ["N", 0.8333, 1.0, 0.4764], ["N", 0.6667, 0.1667, 0.4764], ["N", 0.8333, 0.5, 0.4764], ["N", 0.0, 0.8333, 0.4764], ["N", 1.0, 0.3333, 0.4764], ["Ga", 0.1667, 0.6667, 0.4344], ["Ga", 0.3333, 1.0, 0.4344], ["Ga", 0.1667, 0.1667, 0.4344], ["Ga", 0.3333, 0.5, 0.4344], ["Ga", 0.5, 0.8333, 0.4344], ["Ga", 0.5, 0.3333, 0.4344], ["Ga", 0.6667, 0.6667, 0.4344], ["Ga", 0.8333, 1.0, 0.4344], ["Ga", 0.6667, 0.1667, 0.4344], ["Ga", 0.8333, 0.5, 0.4344], ["Ga", 0.0, 0.8333, 0.4344], ["Ga", 1.0, 0.3333, 0.4344], ["N", 0.0, 0.5, 0.4207], ["N", 0.1667, 0.8333, 0.4207], ["N", 0.0, 0.0, 0.4207], ["N", 0.1667, 0.3333, 0.4207], ["N", 0.3333, 0.6667, 0.4207], ["N", 0.3333, 0.1667, 0.4207], ["N", 0.5, 0.5, 0.4207], ["N", 0.6667, 0.8333, 0.4207], ["N", 0.5, 0.0, 0.4207], ["N", 0.6667, 0.3333, 0.4207], ["N", 0.8333, 0.6667, 0.4207], ["N", 0.8333, 0.1667, 0.4207], ["Ga", 0.0, 0.5, 0.3788], ["Ga", 0.1667, 0.8333, 0.3788], ["Ga", 0.0, 0.0, 0.3788], ["Ga", 0.1667, 0.3333, 0.3788], ["Ga", 0.3333, 0.6667, 0.3788], ["Ga", 0.3333, 0.1667, 0.3788], ["Ga", 0.5, 0.5, 0.3788], ["Ga", 0.6667, 0.8333, 0.3788], ["Ga", 0.5, 0.0, 0.3788], ["Ga", 0.6667, 0.3333, 0.3788], ["Ga", 0.8333, 0.6667, 0.3788], ["Ga", 0.8333, 0.1667, 0.3788], ["N", 0.1667, 0.6667, 0.365], ["N", 0.3333, 1.0, 0.365], ["N", 0.1667, 0.1667, 0.365], ["N", 0.3333, 0.5, 0.365], ["N", 0.5, 0.8333, 0.365], ["N", 0.5, 0.3333, 0.365], ["N", 0.6667, 0.6667, 0.365], ["N", 0.8333, 1.0, 0.365], ["N", 0.6667, 0.1667, 0.365], ["N", 0.8333, 0.5, 0.365], ["N", 0.0, 0.8333, 0.365], ["N", 1.0, 0.3333, 0.365], ["H", 0.3333, 1.0, 0.3432], ["H", 0.1667, 0.1667, 0.3432], ["H", 0.3333, 0.5, 0.3432], ["H", 0.5, 0.8333, 0.3432], ["H", 0.6667, 0.6667, 0.3432], ["H", 0.6667, 0.1667, 0.3432], ["H", 0.8333, 0.5, 0.3432], ["H", 0.0, 0.8333, 0.3432], ["H", 1.0, 0.3333, 0.3432], ["Ga", 0.0021, 0.5041, 0.9993], ["Ga", 0.1698, 0.8358, 0.9996], ["Ga", 0.0001, 0.0032, 0.0008], ["Ga", 0.1678, 0.3355, 0.0025], ["Ga", 0.3354, 0.6681, 0.0004], ["Ga", 0.3357, 0.1694, 0.9986], ["Ga", 0.4995, 0.504, 0.9997], ["Ga", 0.6705, 0.8378, 0.9989], ["Ga", 0.5017, 0.0046, 0.0], ["Ga", 0.666, 0.3355, 0.0014], ["Ga", 0.8339, 0.6686, 0.0], ["Ga", 0.8323, 0.1698, 0.0011], ["N", 0.1698, 0.6697, 0.0136], ["N", 0.3349, 0.002, 0.0136], ["N", 0.1674, 0.1669, 0.0143], ["N", 0.3358, 0.5039, 0.0147], ["N", 0.5029, 0.8369, 0.0128], ["N", 0.5005, 0.3385, 0.0137], ["N", 0.6674, 0.6702, 0.0131], ["N", 0.8338, 0.0028, 0.0139], ["N", 0.6662, 0.1693, 0.0146], ["N", 0.8345, 0.5028, 0.0137], ["N", 0.0018, 0.8358, 0.0131], ["N", 0.9996, 0.3365, 0.0137], ["Ga", 0.1671, 0.6671, 0.0554], ["Ga", 0.3335, 0.0004, 0.0553], ["Ga", 0.1672, 0.1662, 0.0557], ["Ga", 0.3343, 0.5009, 0.0561], ["Ga", 0.5006, 0.834, 0.0552], ["Ga", 0.4996, 0.3339, 0.0554], ["Ga", 0.6666, 0.667, 0.0552], ["Ga", 0.8332, 0.0, 0.0557], ["Ga", 0.6662, 0.1667, 0.056], ["Ga", 0.8337, 0.5005, 0.0555], ["Ga", 0.0005, 0.8336, 0.0553], ["Ga", 0.9997, 0.334, 0.0556], ["N", 0.0, 0.5, 0.0694], ["N", 0.1667, 0.8333, 0.0694], ["N", 0.0, 0.0, 0.0694], ["N", 0.1667, 0.3333, 0.0694], ["N", 0.3333, 0.6667, 0.0694], ["N", 0.3333, 0.1667, 0.0694], ["N", 0.5, 0.5, 0.0694], ["N", 0.6667, 0.8333, 0.0694], ["N", 0.5, 0.0, 0.0694], ["N", 0.6667, 0.3333, 0.0694], ["N", 0.8333, 0.6667, 0.0694], ["N", 0.8333, 0.1667, 0.0694], ["Ga", 0.0, 0.5, 0.1113], ["Ga", 0.1667, 0.8333, 0.1113], ["Ga", 0.0, 0.0, 0.1113], ["Ga", 0.1667, 0.3333, 0.1113], ["Ga", 0.3333, 0.6667, 0.1113], ["Ga", 0.3333, 0.1667, 0.1113], ["Ga", 0.5, 0.5, 0.1113], ["Ga", 0.6667, 0.8333, 0.1113], ["Ga", 0.5, 0.0, 0.1113], ["Ga", 0.6667, 0.3333, 0.1113], ["Ga", 0.8333, 0.6667, 0.1113], ["Ga", 0.8333, 0.1667, 0.1113], ["N", 0.1667, 0.6667, 0.1251], ["N", 0.3333, 1.0, 0.1251], ["N", 0.1667, 0.1667, 0.1251], ["N", 0.3333, 0.5, 0.1251], ["N", 0.5, 0.8333, 0.1251], ["N", 0.5, 0.3333, 0.1251], ["N", 0.6667, 0.6667, 0.1251], ["N", 0.8333, 1.0, 0.1251], ["N", 0.6667, 0.1667, 0.1251], ["N", 0.8333, 0.5, 0.1251], ["N", 0.0, 0.8333, 0.1251], ["N", 1.0, 0.3333, 0.1251], ["Ga", 0.1667, 0.6667, 0.167], ["Ga", 0.3333, 1.0, 0.167], ["Ga", 0.1667, 0.1667, 0.167], ["Ga", 0.3333, 0.5, 0.167], ["Ga", 0.5, 0.8333, 0.167], ["Ga", 0.5, 0.3333, 0.167], ["Ga", 0.6667, 0.6667, 0.167], ["Ga", 0.8333, 1.0, 0.167], ["Ga", 0.6667, 0.1667, 0.167], ["Ga", 0.8333, 0.5, 0.167], ["Ga", 0.0, 0.8333, 0.167], ["Ga", 1.0, 0.3333, 0.167], ["N", 0.0, 0.5, 0.1807], ["N", 0.1667, 0.8333, 0.1807], ["N", 0.0, 0.0, 0.1807], ["N", 0.1667, 0.3333, 0.1807], ["N", 0.3333, 0.6667, 0.1807], ["N", 0.3333, 0.1667, 0.1807], ["N", 0.5, 0.5, 0.1807], ["N", 0.6667, 0.8333, 0.1807], ["N", 0.5, 0.0, 0.1807], ["N", 0.6667, 0.3333, 0.1807], ["N", 0.8333, 0.6667, 0.1807], ["N", 0.8333, 0.1667, 0.1807], ["Ga", 0.0, 0.5, 0.2227], ["Ga", 0.1667, 0.8333, 0.2227], ["Ga", 0.0, 0.0, 0.2227], ["Ga", 0.1667, 0.3333, 0.2227], ["Ga", 0.3333, 0.6667, 0.2227], ["Ga", 0.3333, 0.1667, 0.2227], ["Ga", 0.5, 0.5, 0.2227], ["Ga", 0.6667, 0.8333, 0.2227], ["Ga", 0.5, 0.0, 0.2227], ["Ga", 0.6667, 0.3333, 0.2227], ["Ga", 0.8333, 0.6667, 0.2227], ["Ga", 0.8333, 0.1667, 0.2227], ["N", 0.1667, 0.6667, 0.2364], ["N", 0.3333, 1.0, 0.2364], ["N", 0.1667, 0.1667, 0.2364], ["N", 0.3333, 0.5, 0.2364], ["N", 0.5, 0.8333, 0.2364], ["N", 0.5, 0.3333, 0.2364], ["N", 0.6667, 0.6667, 0.2364], ["N", 0.8333, 1.0, 0.2364], ["N", 0.6667, 0.1667, 0.2364], ["N", 0.8333, 0.5, 0.2364], ["N", 0.0, 0.8333, 0.2364], ["N", 1.0, 0.3333, 0.2364], ["H", 0.3333, 1.0, 0.2583], ["H", 0.1667, 0.1667, 0.2583], ["H", 0.3333, 0.5, 0.2583], ["H", 0.5, 0.8333, 0.2583], ["H", 0.6667, 0.6667, 0.2583], ["H", 0.6667, 0.1667, 0.2583], ["H", 0.8333, 0.5, 0.2583], ["H", 0.0, 0.8333, 0.2583], ["H", 1.0, 0.3333, 0.2583], ["N", 0.0034, 0.5166, 0.6431], ["Sc", 0.8995, 0.0604, 0.8221], ["N", 0.361, 0.1672, 0.6423], ["Sc", 0.2941, 0.1555, 0.7235], ["O", 0.0333, 0.8668, 0.8562], ["O", 0.967, 0.6721, 0.7582], ["O", 0.3071, 0.5602, 0.6991], ["O", 0.5042, 0.094, 0.7443], ["Sc", 0.1746, 0.1744, 0.9406], ["O", 0.6811, 0.4767, 0.7332], ["O", 0.1578, 0.0066, 0.9149], ["O", 0.8178, 0.6557, 0.643], ["Sc", 0.8359, 0.4911, 0.936], ["O", 0.833, 0.6737, 0.9602], ["Sc", 0.9357, 0.6199, 0.6744], ["Sc", 0.461, 0.6651, 0.6701], ["O", 0.8392, 0.8534, 0.7467], ["Sc", 0.8817, 0.3325, 0.6672], ["O", 0.566, 0.8567, 0.7588], ["O", 0.6678, 0.0119, 0.9152], ["O", 0.0412, 0.1867, 0.9087], ["O", 0.4501, 0.4042, 0.841], ["O", 0.9696, 0.8113, 0.6904], ["O", 0.7372, 0.5839, 0.7933], ["O", 0.9931, 0.0085, 0.9602], ["Sc", 0.4773, 0.572, 0.8663], ["O", 0.4361, 0.3438, 0.7012], ["Sc", 0.0063, 0.8358, 0.9378], ["O", 0.0054, 0.5285, 0.9605], ["O", 0.1654, 0.134, 0.6853], ["O", 0.5735, 0.2731, 0.8049], ["Sc", 0.1132, 0.5298, 0.7125], ["O", 0.6644, 0.3261, 0.9616], ["O", 0.1996, 0.5028, 0.918], ["O", 0.5237, 0.0129, 0.8024], ["O", 0.4494, 0.5281, 0.7462], ["N", 0.7724, 0.1199, 0.7301], ["Sc", 0.5109, 0.8262, 0.8065], ["Sc", 0.8742, 0.7053, 0.8775], ["O", 0.3179, 0.6726, 0.7977], ["Al", 0.2637, 0.2843, 0.8351], ["O", 0.5446, 0.713, 0.9065], ["O", 0.8581, 0.8319, 0.9098], ["Al", 0.1782, 0.6753, 0.6515], ["Sc", 0.6394, 0.9058, 0.8739], ["Sc", 0.8419, 0.0372, 0.9355], ["O", 0.5128, 0.0085, 0.6404], ["Sc", 0.4975, 0.3379, 0.9351], ["O", 0.465, 0.5037, 0.6432], ["Sc", 0.0075, 0.1412, 0.6636], ["Sc", 0.6382, 0.4514, 0.8283], ["O", 0.2215, 0.3552, 0.8038], ["Sc", 0.6536, 0.9966, 0.6682], ["O", 0.8018, 0.3708, 0.763], ["Al", 0.18, 0.3646, 0.8952], ["O", 0.3429, 0.6571, 0.9601], ["O", 0.2059, 0.9505, 0.7358], ["Sc", 0.7105, 0.3012, 0.7212], ["Sc", 0.0027, 0.8345, 0.7334], ["O", 0.0226, 0.3044, 0.6898], ["O", 0.0635, 0.3958, 0.7507], ["Sc", 0.1651, 0.9706, 0.6658], ["O", 0.8331, 0.9767, 0.8635], ["Sc", 0.3716, 0.921, 0.7212], ["Sc", 0.4181, 0.6861, 0.7344], ["Sc", 0.5011, 0.8361, 0.9353], ["O", 0.1441, 0.1928, 0.7399], ["Al", 0.1256, 0.9554, 0.8226], ["O", 0.794, 0.3071, 0.9176], ["O", 0.6355, 0.073, 0.8591], ["Sc", 0.1649, 0.6563, 0.932], ["Sc", 0.7116, 0.9103, 0.7241], ["O", 0.8048, 0.1552, 0.9618], ["Al", 0.7933, 0.5262, 0.7632], ["O", 0.2016, 0.8781, 0.801], ["O", 0.9951, 0.9717, 0.6411], ["O", 0.9829, 0.9476, 0.8034], ["O", 0.6483, 0.8261, 0.6434], ["Sc", 0.6576, 0.0752, 0.7661], ["Sc", 0.8062, 0.7938, 0.788], ["O", 0.2524, 0.7117, 0.741], ["O", 0.1721, 0.8367, 0.9595], ["Sc", 0.2819, 0.3519, 0.7641], ["O", 0.2761, 0.1287, 0.8223], ["O", 0.6501, 0.2054, 0.6781], ["Sc", 0.3344, 0.0065, 0.933], ["O", 0.0411, 0.5124, 0.8023], ["O", 0.3527, 0.0304, 0.689], ["N", 0.5178, 0.8517, 0.699], ["O", 0.492, 0.5153, 0.9588], ["O", 0.3724, 0.2395, 0.7627], ["Sc", 0.985, 0.2157, 0.7284], ["Al", 0.9407, 0.3623, 0.7804], ["Sc", 0.7962, 0.7971, 0.6676], ["O", 0.1616, 0.294, 0.6398], ["O", 0.9887, 0.6645, 0.9123], ["O", 0.19, 0.3427, 0.964], ["O", 0.7182, 0.8868, 0.8072], ["Al", 0.4783, 0.1223, 0.6618], ["O", 0.673, 0.5071, 0.9164], ["Al", 0.666, 0.1736, 0.9427], ["O", 0.5138, 0.015, 0.9598], ["Sc", 0.6806, 0.193, 0.8233], ["Sc", 0.6661, 0.2287, 0.8848], ["O", 0.1675, 0.8227, 0.6385], ["Sc", 0.0209, 0.0242, 0.8798], ["Sc", 0.673, 0.676, 0.9332], ["O", 0.337, 0.8323, 0.9172], ["O", 0.327, 0.6755, 0.6397], ["O", 0.8281, 0.9806, 0.6862], ["O", 0.5036, 0.7464, 0.8476], ["Sc", 0.333, 0.3173, 0.6632], ["O", 0.6253, 0.6611, 0.6964], ["N", 0.8893, 0.4545, 0.7005], ["Sc", 0.1565, 0.7041, 0.7806], ["O", 0.3264, 0.361, 0.9166], ["O", 0.1453, 0.6961, 0.6874], ["Al", 0.5508, 0.5038, 0.7188], ["O", 0.6798, 0.8447, 0.9585], ["Sc", 0.3981, 0.1126, 0.79], ["Al", 0.3172, 0.4888, 0.9441], ["O", 0.0888, 0.1524, 0.8476], ["N", 0.843, 0.1939, 0.7998], ["O", 0.6973, 0.6205, 0.858], ["N", 0.2499, 0.4358, 0.8604], ["O", 0.5158, 0.1748, 0.9156], ["O", 0.7246, 0.3577, 0.8527], ["N", 0.3426, 0.1717, 0.9588], ["Sc", 0.2032, 0.5069, 0.8226], ["O", 0.8387, 0.1551, 0.6419]]}, "definitions": "The barrier for holes is the channel's valence edge less the insulator's, and that for electrons is the insulator's conduction edge less the channel's. By our own rule, the glass's valence edge passes over one filled level for every 20 anions, which in oxides usually puts it 0.2 to 0.7 eV under the highest, and with nitrogen can put it further. Its conduction edge passes over up to as many empty levels that are spread over fewer than ten atoms.", "run_times": ["r²SCAN and HSE06 on the channel's crystal (4 atoms): 11 s on 16 vCPUs (Intel Xeon).", "melt, quench and vibrations of the glass with PET-MAD, 6 runs (109 atoms): 1,763 to 2,890 s each on 4 vCPUs (AMD EPYC).", "r²SCAN relaxation of the glass in the DFT code, 6 runs (109 atoms): 125 to 266 s each on 16 vCPUs (AMD EPYC, Intel Xeon).", "levels of the glass in the DFT code, once with HSE06 and twice with dielectric-dependent PBE0, 6 runs (109 atoms): 244 to 456 s each on 16 vCPUs (AMD EPYC, Intel Xeon).", "melt and quench of the insulator on the channel with PET-MAD, 10 runs (298 atoms): 784 to 1,813 s each on 16 vCPUs (AMD EPYC, Intel Xeon).", "r²SCAN relaxation of the stack in the DFT code, 10 runs (388 atoms): 378 to 785 s each on 16 vCPUs (AMD EPYC, Intel Xeon)."]}